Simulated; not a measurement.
{"property": "formation energy and charge levels of a defect in a 2D semiconductor or insulator", "host": "monolayer MoSSe (Janus 2H)", "formula": "MoSSe", "defect": "an adatom of Mo on the S face", "symbol": "Mo_ad", "series": ["Adatoms on the S face, in monolayer MoSSe, with what is put in changing", "Monolayers with Mo as an adatom, with the host changing"], "method": "Plane-wave PAW DFT in our DFT code, on a free-standing monolayer that repeats only in its plane, with no symmetry and no vibrations. r²SCAN+rVV10 made 123 rough relaxations in a cell of 48 sites at one k-point, from different sites, remade bonds, random moves and net spins, and from the lowest neutral shapes among 120 relaxations in the learned potential PET-MAD and in another. r²SCAN+rVV10 relaxed the lowest few at each charge in the main cell of 108 sites at Γ, and HSE06, which has no dispersion here, relaxed the lowest few of those, and each charge's shape at the next. r²SCAN+rVV10 also tried HSE06's lowest. rev-vdW-DF2 relaxed only r²SCAN+rVV10's lowest, or failing that HSE06's. Each of these three functionals has its own lattice, which is held. Forces were brought under 0.025 eV/Å. The charges from −2 to +2 were tried. The screened hybrid is a single point on HSE06's structure. It is r²SCAN with a share of exact exchange that follows the sheet's calculated screening, from 6% at short range to 100% at long range. Spin–orbit coupling is only in the values that name it, which are single points with any moment along the normal. Each listed charge's lowest state in the main cell was tested by our DFT code's search for lower electronic states. A charged cell is corrected to a lone defect by our own form of the dielectric-slab correction (after Komsa and others, Phys. Rev. X 4, 031044), with r²SCAN+rVV10's static polarisabilities and the far atoms' potentials.", "lab_check_and_known_error": "This kind missed its lab check for levels, sites and ionisation energies, and passed it for the type of doping. The levels were measured by tunnelling in Mo and W dichalcogenides on substrates, while these sheets are free, and are themselves uncertain by 0.1 to 0.35 eV. With spin–orbit shifts added, HSE06's one-electron levels missed 21 measured depths by 0.30 eV on average (14% of the gap, against a mark of 10%), mostly by being shallower, and ordered 87% of clearly different pairs rightly. Its charge transition levels missed 12 by 0.29 eV (15%), the screened hybrid's by 0.27 (14%), and both ordered only 55% rightly. HSE06 had the measured type of doping in 24 of 26 cases, and the site, shape or spin in 10 of 14, some of them measured on thicker crystals, and two hosts' ionisation energies missed by 3% on average. Before doubtful measurements were set aside those were 25 of 29, 10 of 15 and, for three hosts, 6%. No formation energy was checked against a measurement. In r²SCAN+rVV10, and mostly in Mo and W dichalcogenides, a cell about twice as large moved formation energies and levels by 0.02 eV on average (under 1% of the mean energy or gap), though a shallow carrier's can move by 0.2. In that functional VASP repeated 49 formation energies to 0.02 eV on average (0.7% of their mean size), and 99 levels to under 0.01 eV (0.3% of the gap). In 59 cases from across this kind, a search with three times the starts found an HSE06 state that was over 0.1 eV lower (4% of a typical gap) at 10 of 195 charges, by up to 0.85 eV, though at none in a Mo or W dichalcogenide.", "definitions": "A defect counts as named while its guests stay near their sites and no other atom leaves its own by most of a bond. Other defects of the same atoms, such as swaps, weren't searched in full. Charge transition levels are thermodynamic, between the lowest shapes and spins found at each charge, and include the weakly screened energy of charging a sheet in vacuum. Of the band gaps, only the screened hybrid's and G₀W₀'s have that energy too, so a level just beyond another method's edge (a negative depth) can be inside a free sheet's gap. The screened hybrid's depths can be a few tenths of an eV too large, as its gap is mostly wider than G₀W₀'s and lacks spin–orbit coupling. A substrate or a dielectric would narrow the gap, and make donors and acceptors shallower. A carrier spreads over the cell if its mean weight on the outer half of the atoms is over 60% of that on all. A charge that is only such a carrier isn't counted, and a method that doesn't hold a charge has no value for its levels. A defect that is positive at mid-gap acts as a donor, and one that is negative as an acceptor, while a neutral one may still be a deep trap. There two charges are given where a level lies within 0.1 eV, and a neutral defect's spread carrier counts as given up. The screening length is 2π times the in-plane polarisability. One-electron levels are Kohn–Sham eigenvalues above that method's valence band, aligned by the far atoms with no charge correction. They're among the ten bands on either side of the last filled one, less those that spread over the cell. Without spin or spin–orbit coupling each holds two electrons. HSE06's solid reservoirs have r²SCAN+rVV10's cells, which are scaled to its own minimum unless they hold layers, chains or molecules. In a limit that is rich in one of the host's elements, the monolayer sets the other's, and no further compound is considered. A method in which the monolayer is unstable against its elements has no such limits. Heights count from the bent sheet, and nearest atoms are in Å from the defect's middle, with z along the normal. Moments are Hirshfeld's. A small v is a vacancy.", "notes": ["In HSE06 and r²SCAN+rVV10 neutral Mo_ad is metastable, since the same atoms are lower as another defect, which is described at the end. No barrier between them was calculated, and no other neutral value is of that form.", "Mo_ad(-1) has opposed moments in HSE06, which favours them, so it may be a broken-symmetry stand-in for the true spin state. Its largest moment is 3.5 μB there, and 2.1 in r²SCAN+rVV10.", "In HSE06 the level to the charge +2 lies well inside the valence band, and isn't listed.", "At the charge -2, HSE06 didn't hold a further electron at the defect.", "In the screened hybrid the charge -1 is stable over less than 0.15 eV, which is within the method's error."], "host_values": {"vacuum": "Energies count from the mean of the two faces' vacuum levels. In HSE06 that of the S face, at positive z, lies 0.78 eV above the Se face's.", "lattice_constants_Å": {"HSE06": [3.215], "r²SCAN+rVV10": [3.237], "rev-vdW-DF2": [3.236]}, "bonds_in_HSE06_Å": {"Mo–S": [2.4], "Mo–Se": [2.5]}, "band_gap_eV": {"HSE06": 2.1, "screened hybrid": 2.59, "r²SCAN+rVV10": 1.67, "rev-vdW-DF2": 1.61, "r²SCAN+rVV10 with spin–orbit coupling": 1.6, "G₀W₀ from r²SCAN, on HSE06's structure": 2.33}, "valence_band_from_the_vacuum_eV": {"HSE06": -6.07, "screened hybrid": -6.33, "r²SCAN+rVV10": -5.88, "rev-vdW-DF2": -5.86, "r²SCAN+rVV10 with spin–orbit coupling": -5.82}, "static_screening_length_in_r²SCAN+rVV10_Å": 46.3, "formation_energy_eV_per_formula_unit": {"HSE06": -2.58, "r²SCAN+rVV10": -2.38, "rev-vdW-DF2": -2.23}}, "formation_energy_when_neutral_eV": {"caution": "Some of these results are doubtful; see the notes after them.", "from bcc Mo": {"HSE06": 4.35, "r²SCAN+rVV10": 4.58, "rev-vdW-DF2": 4.86}, "notes_on_the_results": {"caution": ["At the charge 0 the same atoms were 0.8 eV lower as another defect, in HSE06, which isn't counted."]}}, "energy_released_as_the_free_neutral_atom_joins_the_sheet_eV": {"HSE06": 0.91, "r²SCAN+rVV10": 1.41, "rev-vdW-DF2": 1.9}, "charge_with_the_Fermi_level_at_mid_gap": {"HSE06": "+1", "screened hybrid": "+1", "r²SCAN+rVV10": "+1", "rev-vdW-DF2": "+1 or 0"}, "charges_stable_within_the_gap": {"HSE06": [1, 0], "screened hybrid": [1, 0, -1]}, "charge_transition_levels": [{"transition": "(+1/0)", "caution": "Some of these results are doubtful; see the notes after them.", "from_the_vacuum_eV": {"HSE06": -4.61, "screened hybrid": -4.65, "r²SCAN+rVV10": -4.78, "rev-vdW-DF2": -5.01, "r²SCAN+rVV10 with spin–orbit coupling": -4.77}, "above_the_valence_band_eV": {"HSE06": 1.46, "screened hybrid": 1.69, "r²SCAN+rVV10": 1.1, "rev-vdW-DF2": 0.86, "r²SCAN+rVV10 with spin–orbit coupling": 1.04}, "below_the_conduction_band_eV": {"HSE06": 0.64, "screened hybrid": 0.91, "r²SCAN+rVV10": 0.56, "rev-vdW-DF2": 0.76, "r²SCAN+rVV10 with spin–orbit coupling": 0.55}, "notes_on_the_results": {"caution": ["At the charge 0 the same atoms were 0.8 eV lower as another defect, in HSE06, which isn't counted."]}}, {"transition": "(0/-1)", "caution": "Some of these results are doubtful; see the notes after them.", "from_the_vacuum_eV": {"HSE06": -3.73, "screened hybrid": -3.76, "r²SCAN+rVV10": -3.96, "rev-vdW-DF2": -4.22, "r²SCAN+rVV10 with spin–orbit coupling": -3.96}, "above_the_valence_band_eV": {"HSE06": 2.33, "screened hybrid": 2.57, "r²SCAN+rVV10": 1.92, "rev-vdW-DF2": 1.64, "r²SCAN+rVV10 with spin–orbit coupling": 1.85}, "below_the_conduction_band_eV": {"HSE06": -0.23, "screened hybrid": 0.02, "r²SCAN+rVV10": -0.25, "rev-vdW-DF2": -0.03, "r²SCAN+rVV10 with spin–orbit coupling": -0.26}, "notes_on_the_results": {"caution": ["At the charge 0 the same atoms were 0.8 eV lower as another defect, in HSE06, which isn't counted."]}}], "agreement_of_the_methods": "HSE06, r²SCAN+rVV10 and rev-vdW-DF2 agree on the sign of the formation energy from the elements, and span 0.51 eV, or 10% of the largest. HSE06, screened hybrid, r²SCAN+rVV10 and rev-vdW-DF2 agree on its charge at mid-gap, though a level lies close to there. From the vacuum, the 4 functionals' (+1/0) levels span 0.40 eV, or 19% of HSE06's gap. From the vacuum, the 4 functionals' (0/-1) levels span 0.49 eV, or 23% of HSE06's gap.", "states": [{"charge": 1, "method": "HSE06", "net_spin_μB": 5, "structure": "One Mo lies 1.60 Å beyond the sheet's outer plane of atoms, in line with a site of Mo along the normal, with 3 S at 2.50 Å and 1 Mo at 3.06 Å.", "largest_moments_μB": ["Mo 4.01", "S 0.12", "S 0.12", "S 0.12", "Mo 0.08", "Mo 0.08", "Mo 0.08"], "Bader_charges_e": ["Mo +0.90"], "one_electron_levels_in_the_gap_eV": {"HSE06": ["0.29: up, filled, 72% on Mo, 24% on S", "0.38 (×2): up, filled, 76% on Mo, 19% on S, 5% on Se", "2.00: down, empty, 79% on Mo, 11% on S, 10% on Se"], "r²SCAN+rVV10 with spin–orbit coupling": ["0.35 (×3): filled", "1.46: empty"]}, "charge_correction_eV": 0.9, "nearest_atoms": ["Mo 0.00 0.00 3.25", "S 1.68 -0.97 1.68", "S 0.00 1.94 1.68", "S -1.68 -0.97 1.68", "Mo 0.00 0.00 0.18"], "next_states_found": [{"higher_by_eV": {"HSE06": 0.22}, "net_spin_μB": 5, "structure": "One Mo lies 1.82 Å beyond the sheet's outer plane of atoms, in a hollow, with 3 S at 2.61 Å."}]}, {"charge": 0, "method": "HSE06", "net_spin_μB": 4, "structure": "One Mo lies 1.41 Å beyond the sheet's outer plane of atoms, in line with a site of Mo along the normal, with 3 S at 2.42 Å and 1 Mo at 2.80 Å.", "largest_moments_μB": ["Mo 3.61", "Mo -0.15", "S 0.11", "S 0.10", "S 0.10", "Mo 0.06", "Mo 0.06"], "Bader_charges_e": ["Mo +0.86"], "one_electron_levels_in_the_gap_eV": {"HSE06": ["0.56 (×2): up, filled, 76% on Mo, 19% on S, 5% on Se", "0.63: up, filled, 67% on Mo, 26% on S, 7% on Se", "1.51: down, filled, 70% on Mo, 16% on S, 14% on Se"], "r²SCAN+rVV10 with spin–orbit coupling": ["0.59 (×2): filled", "0.62: filled", "1.24: filled"]}, "nearest_atoms": ["Mo 0.00 0.00 3.09", "S -1.73 -1.00 1.73", "S 0.00 2.00 1.73", "S 1.73 -1.00 1.73", "Mo 0.00 0.00 0.29"], "next_states_found": [{"higher_by_eV": {"HSE06": 0.09}, "net_spin_μB": 6, "structure": "One Mo lies 1.67 Å beyond the sheet's outer plane of atoms, in line with a site of Mo along the normal, with 3 S at 2.52 Å and 1 Mo at 3.18 Å."}]}, {"charge": -1, "method": "HSE06", "net_spin_μB": 3, "structure": "One Mo lies 1.36 Å beyond the sheet's outer plane of atoms, in line with a site of Mo along the normal, with 3 S at 2.39 (×2) and 2.42 Å and 1 Mo at 2.79 Å.", "largest_moments_μB": ["Mo 3.51", "Mo -0.67", "Mo -0.30", "Mo -0.30", "Mo 0.27", "Mo 0.27", "S 0.08"], "Bader_charges_e": ["Mo +0.81"], "one_electron_levels_in_the_gap_eV": {"HSE06": ["0.16: up, filled, 70% on Mo, 17% on S, 13% on Se", "0.76: up, filled, 69% on Mo, 24% on S, 8% on Se", "0.83 (×2): up, filled, 74% on Mo, 20% on S, 6% on Se", "1.46: down, filled, 69% on Mo, 17% on S, 14% on Se", "1.54: down, filled, 68% on Mo, 17% on S, 15% on Se"], "r²SCAN+rVV10 with spin–orbit coupling": ["0.45: filled", "0.54: filled", "0.83: filled", "1.02: filled", "1.06: filled", "1.18: filled", "1.32: filled"]}, "charge_correction_eV": 0.64, "nearest_atoms": ["Mo 0.00 0.00 3.04", "S 1.79 -0.91 1.75", "S -1.79 -0.91 1.75", "S 0.00 2.01 1.69", "Mo 0.00 -0.09 0.25"], "next_states_found": [{"higher_by_eV": {"HSE06": 0.04}, "net_spin_μB": 3, "structure": "One Mo lies 1.26 Å beyond the sheet's outer plane of atoms, in line with a site of Mo along the normal, with 3 S at 2.31 (×2) and 2.39 Å and 1 Mo at 2.72 Å. Its moments are opposed (a broken-symmetry state), so this isn't a true gap between multiplets."}, {"higher_by_eV": {"HSE06": 0.04}, "net_spin_μB": 3, "structure": "One Mo lies 1.11 Å beyond the sheet's outer plane of atoms, in line with a site of Mo along the normal, with 3 S at 2.26 and 2.37 (×2) Å and 1 Mo at 2.70 Å. Of the host's atoms, these have drawn apart: Mo–S from 2.40 to 3.20 Å. Its moments are opposed (a broken-symmetry state), so this isn't a true gap between multiplets."}]}], "lowest_neutral_shapes_of_the_search": [{"method": "r²SCAN+rVV10, roughly, in the small cell", "above_the_lowest_eV": 0.0, "net_spin_μB": 4, "structure": "One Mo lies 1.23 Å beyond the sheet's outer plane of atoms, in line with a site of Mo along the normal, with 3 S at 2.27 and 2.38 (×2) Å and 1 Mo at 2.78 Å. Of the host's atoms, these have drawn apart: Mo–S from 2.41 to 2.94 Å."}, {"method": "r²SCAN+rVV10, roughly, in the small cell", "above_the_lowest_eV": 0.02, "net_spin_μB": 4, "structure": "One Mo lies 1.30 Å beyond the sheet's outer plane of atoms, in line with a site of Mo along the normal, with 3 S at 2.36 Å and 1 Mo at 2.72 Å."}, {"method": "r²SCAN+rVV10, roughly, in the small cell", "above_the_lowest_eV": 0.12, "net_spin_μB": 6, "structure": "One Mo lies 1.63 Å beyond the sheet's outer plane of atoms, in line with a site of Mo along the normal, with 3 S at 2.49 Å and 1 Mo at 3.14 Å."}, {"method": "r²SCAN+rVV10, roughly, in the small cell", "above_the_lowest_eV": 0.26, "net_spin_μB": 6, "structure": "One Mo lies 1.73 Å beyond the sheet's outer plane of atoms, in a hollow, with 3 S at 2.54 Å."}], "the_same_neutral_atoms_as_another_defect": {"lower_by_eV": {"HSE06": 0.75, "r²SCAN+rVV10": 0.98}, "method": "HSE06", "net_spin_μB": 0, "structure": "One S lies 2.10 Å outwards and 0.36 Å sideways from a site of S, with 1 Mo at 2.10 Å. From it, that site's other neighbours are 3 Mo at 3.82 and 4.29 (×2) Å. One Mo lies 0.35 Å outwards and 0.79 Å sideways from a site of S, with 3 S at 2.10 and 2.48 (×2) Å and 4 Mo at 2.60 (×2), 3.11 and 3.43 Å."}, "run_times": ["r²SCAN+rVV10 single point in our DFT code (48 atoms): 18 s on 4 vCPUs (AMD EPYC).", "r²SCAN+rVV10 rough relaxations of the search, up to eight in turn, in our DFT code, 24 runs (49 atoms): 75 to 5,545 s each on 4 vCPUs (AMD EPYC, Intel Xeon).", "relaxations with a learned potential, and not DFT (49 atoms): 9 s on one shared H100.", "relaxations with the learned potential PET-MAD, and not DFT (49 atoms): 142 s on 16 vCPUs (AMD EPYC).", "r²SCAN+rVV10 single point in our DFT code, 6 runs (108 to 109 atoms): 32 to 107 s each on 16 vCPUs (AMD EPYC, Intel Xeon).", "r²SCAN+rVV10 relaxation in our DFT code, 21 runs (109 atoms): 57 to 460 s each on 16 vCPUs (AMD EPYC, Intel Xeon).", "HSE06 single point in our DFT code (108 atoms): 18 s on one H200.", "HSE06 relaxation in our DFT code, 16 runs (109 atoms): 201 to 6,376 s each on 16 vCPUs (AMD EPYC, Intel Xeon).", "HSE06 relaxation in our DFT code, 2 runs (109 atoms): 18 to 29 s each on one H200.", "r²SCAN+rVV10 search for a lower electronic state in our DFT code, 7 runs (109 atoms): 169 to 968 s each on 16 vCPUs (AMD EPYC, Intel Xeon).", "HSE06 search for a lower electronic state in our DFT code, 5 runs (109 atoms): 831 to 4,409 s each on 16 vCPUs (AMD EPYC, Intel Xeon).", "screened hybrid single point in our DFT code (108 atoms): 24 s on one H200.", "screened hybrid single point with a search for a lower electronic state in our DFT code, 3 runs (109 atoms): 3,568 to 11,161 s each on 16 vCPUs (AMD EPYC, AMD EPYC 9755).", "rev-vdW-DF2 single point in our DFT code (108 atoms): 30 s on 16 vCPUs (AMD EPYC).", "rev-vdW-DF2 relaxation with a search for a lower electronic state in our DFT code, 4 runs (109 atoms): 219 to 508 s each on 16 vCPUs (AMD EPYC, Intel Xeon).", "r²SCAN+rVV10 spin–orbit single point in our DFT code (108 atoms): 14 s on one H200.", "r²SCAN+rVV10 spin–orbit single point with a search for a lower electronic state in our DFT code, 4 runs (109 atoms): 545 to 1,193 s each on 32 vCPUs (AMD EPYC, Intel Xeon).", "HSE06 search for a lower electronic state in our DFT code, 2 runs (109 atoms): 955 to 1,594 s each on 32 vCPUs (Intel Xeon).", "screened hybrid single point with a search for a lower electronic state in our DFT code, in which at least one calculation stopped for want of memory (109 atoms): 5,988 s on 16 vCPUs (AMD EPYC 9755).", "screened hybrid single point with a search for a lower electronic state in our DFT code (109 atoms): 2,493 s on 60 vCPUs (AMD EPYC)."]}